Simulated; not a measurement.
{"formula": "Sr2IrO5", "space_group": "Pnma", "property": "dielectric response", "method": {"name": "r²SCAN finite displacements for the vibrations and the Born charges, by forces and Berry phases, and HSE06 perturbation theory for the electronic permittivity, at 0 K, in its magnetic order", "program": "dft", "known_error": "In our tests of this method on magnetic insulators in which HSE06 gave a value, most of them with a U, the electronic permittivity was typically 5% from the measured one (12 crystals, whose mean errors reached 10%), and the static one typically 7% (15, many measured at room temperature, whose mean errors reached 21%), but no tested crystal had a moment on a 4d or 5d metal."}, "notes": ["Perturbation theory here doesn't take r²SCAN with spin, so the electronic permittivity is HSE06's, on the same structure.", "The indices and the reflectance, at normal incidence, hold well below the gap and above the vibrations, and the polarisability is by Clausius and Mossotti's relation. A single permittivity is a mean over directions, and the single index and the reflectance follow from the mean electronic permittivity. The principal indices are listed lowest first, and the birefringence is their spread.", "Tensors have x along a and y in the plane of a and b, and a Born tensor is that of the atom at its site's listed position, with a row for each direction of the field. An element's sites are numbered in the structure's order.", "The listed frequencies are harmonic, at Γ and transverse, with each degenerate set given once, and a negative one is imaginary. Stability away from Γ wasn't calculated.", "The values leave out spin–orbit coupling.", "The remaining notes are on the crystal's structure and ground state.", "With spin–orbit coupling a gap in r²SCAN is usually too narrow, so it needn't be nearer the real one than the gap without.", "The magnetic orders were compared without spin–orbit coupling, which is strong on Ir, and can change which is lowest.", "r²SCAN can choose the wrong magnetic order, or give one to a crystal that really has none."], "caution": "Some of these results are doubtful; see the notes after them.", "structure": {"cell": {"a": 7.161, "b": 5.487, "c": 11.016}, "sites": [["Sr", "4c", 0.0199, 0.25, 0.2136], ["Sr", "4c", 0.3316, 0.25, 0.9184], ["Ir", "4c", 0.3205, 0.25, 0.5614], ["O", "4a", 0, 0, 0], ["O", "4c", 0.2139, 0.25, 0.3971], ["O", "4c", 0.4581, 0.25, 0.7069], ["O", "8d", 0.1623, 0.0014, 0.6127]], "relaxed_in": "r²SCAN", "starting_structure": "a calculated one from the Alexandria database"}, "values": {"static_permittivity": null, "electronic_permittivity": 5.22, "ionic_permittivity": null, "refractive_index": 2.29, "principal_refractive_indices": [2.245, 2.272, 2.338], "birefringence": 0.093, "reflectance_below_the_gap": 0.153, "electronic_polarisability_Å3_per_formula_unit": 15.1, "static_permittivity_tensor": null, "electronic_permittivity_tensor": [[5.16, 0, 0], [0, 5.47, 0], [0, 0, 5.04]], "born_charges_e": [{"site": "Sr1", "mean": 2.89, "tensor": [[2.25, 0, -0.05], [0, 2.95, 0], [0.13, 0, 3.49]]}, {"site": "Sr2", "mean": 2.62, "tensor": [[3.01, 0, -0.6], [0, 2.45, 0], [-0.35, 0, 2.39]]}, {"site": "Ir", "mean": 6.31, "tensor": [[6.22, 0, -0.03], [0, 7.27, 0], [-0.04, 0, 5.44]]}, {"site": "O1", "mean": -2.68, "tensor": [[-2.71, 1.54, -0.78], [2.34, -3.85, 1.07], [-0.71, 0.58, -1.47]]}, {"site": "O2", "mean": -2.44, "tensor": [[-2.15, 0, -1.14], [0, -1.86, 0], [-0.64, 0, -3.33]]}, {"site": "O3", "mean": -2.23, "tensor": [[-1.86, 0, -0.89], [0, -1.51, 0], [-0.8, 0, -3.31]]}, {"site": "O4", "mean": -2.24, "tensor": [[-2.38, -0.99, 0.45], [-0.87, -2.72, 0.39], [0.52, 0.49, -1.61]]}], "infrared_active_frequencies_cm-1": [-67, 52, 57, 74, 78, 83, 111, 116, 125, 127, 140, 150, 152, 158, 187, 187, 247, 289, 300, 304, 331, 341, 344, 363, 372, 374, 401, 406, 408, 414, 561, 573, 604, 642, 660, 663, 695, 715, 768, 769], "permittivity_that_each_adds": null, "other_optical_frequencies_cm-1": [-95, 63, 66, 68, 81, 85, 86, 94, 97, 110, 115, 115, 120, 132, 132, 138, 141, 147, 155, 156, 168, 175, 178, 198, 199, 246, 254, 255, 267, 271, 297, 316, 322, 322, 332, 334, 338, 344, 361, 389, 389, 398, 420, 564, 571, 605, 656, 658, 660, 660, 702, 754, 756], "highest_polar_longitudinal_frequency_cm-1": 775}, "ground_state": {"method": "r²SCAN", "program": "dft", "energy_above_hull_meV_per_atom": 2, "magnetic_order": "antiferromagnetic"}, "notes_on_the_results": {"notes": ["The static permittivity is too unsure to count as a result. A vibration at Γ is imaginary, at 95i cm⁻¹, so in r²SCAN the crystal would distort, unless zero-point motion or heat holds it. The ions' response holds only at a minimum. Moving the atoms along the vibration at 95i cm⁻¹ would lower the space group to P2_12_12_1. From the electrons and the real vibrations alone, the static permittivity would be 31.6 along a, 24.2 along b and 14.6 along c, with a mean of 23.5. That leaves out a polar vibration that came out imaginary or at zero, so a real crystal's value may be far higher for a field along that vibration's dipole.", "The lowest optical vibration's kinetic energy is 94% O, and the highest one's 99% O.", "By site, the lowest vibration's kinetic energy is 51% O1, 29% O4 and 11% O3.", "Where the gap without exact exchange is narrow or closed, as it is here, HSE06's electronic permittivity can be far off.", "The structure's symmetry forbids piezoelectricity.", "For comparison, the crystal was relaxed again and calculated wholly in PBEsol, with a U of 2.5 eV on Ir. Its volume there is 1.7% smaller. Its gap on the k-mesh is then 0.56 eV. That gives a mean electronic permittivity of 8.59 and no firm static one, with the lowest vibration at 102i cm⁻¹. That relaxation, and any run in PBEsol with phonons or Berry phases, count in this record's times, but not in its values.", "The remaining notes are on the crystal's structure and ground state.", "The ground state's band edges weren't searched for again with spin–orbit coupling, so its gap with that may be too wide.", "Without a U, the gap in r²SCAN of a compound with moments on an open d shell can be several times too narrow."]}, "run_times": {"this_property": ["r²SCAN finite-difference Γ-point phonons with their ground state (32 atoms, 48 k-points, spin-polarised): 12 min on 16 vCPUs (AMD EPYC).", "r²SCAN single point with Berry-phase polarisation, 30 runs (32 atoms, 168 k-points, spin-polarised): 44 s to 4.4 min each on 16 vCPUs, summing to 51 min.", "HSE06 single point (32 atoms, 16 k-points, spin-polarised): 3.0 min on 16 vCPUs (Intel Xeon).", "HSE06 DFPT permittivity and Born charges with their ground state (32 atoms, 16 k-points, further k-points of its own for the field's response, spin-polarised): 26 min on 32 vCPUs (Intel Xeon).", "PBEsol+U single point (32 atoms, 24 k-points, spin-polarised): 60 s on 4 vCPUs (AMD EPYC).", "PBEsol+U single point, 2 runs (32 atoms, spin-polarised): 48 s (108 k-points) and 52 s (128 k-points) on 16 vCPUs (AMD EPYC).", "PBEsol+U relaxation (32 atoms, 48 k-points, spin-polarised, 6 steps): 51 s on 16 vCPUs (AMD EPYC).", "PBEsol+U single point with band energies, 3 runs (32 atoms, 108 k-points, spin-polarised): from 61 s (bands at 39 k-points) to 98 s (bands at 88 k-points) on 16 vCPUs, summing to 3.8 min.", "PBEsol+U DFPT Γ-point phonons, permittivity and Born charges with their ground state (32 atoms, 108 k-points, further k-points of its own for the field's response, spin-polarised): 32 min on 16 vCPUs (Intel Xeon).", "Together these used 42 vCPU-hours."]}}